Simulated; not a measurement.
{"fragment": "B2", "formula": "B2", "face": "Rh(211)", "about": "Part of a survey of atoms and small clusters of C, B, Si and P, some with N or O, which a precursor or co-reactant might leave in the thermal atomic layer deposition of Rh on itself. The slab was cut from the crystal at rev-vdW-DF2's lattice (a = 3.811 Å), and is 8.4 Å thick, with its lowest 50% of atoms held. It has (111) terraces three atoms wide, between (100) steps. In rev-vdW-DF2's tests of this slab with Cl, CO and an adatom, a finer k-mesh than the energies' moved an energy of adsorption by up to 0.02 eV (1.3%), a wider cell (where the site was the same) by 0.006 eV (0.4%), and more held layers by 0.03 eV (1.7%), where the percentages are of those energies' mean size. The clean slab has no moment in rev-vdW-DF2, but r²SCAN+rVV10 has a magnetic state that is 2 meV an atom lower, which isn't used.", "method": "Plane-wave PAW DFT. rev-vdW-DF2 made the structures and vibrations, from starts that learned potentials proposed, and r²SCAN+rVV10, optB88-vdW and RPBE are single points on those structures. optB88-vdW is close kin to rev-vdW-DF2, so their agreement shows little, and RPBE has no dispersion, so it binds large fragments too weakly. A star marks what is adsorbed. Each fragment is alone in its cell on a clean face, where a film that grows is crowded and rough. Energies are electronic, with no zero-point energy unless they say so. The slab is Rh72, with its lowest 36 atoms held, in a cell of 1.07 nm² by 22.5 Å, with a dipole correction. Its k-mesh is 2×2 shifted for structures and 3×3 for energies, which are extrapolated from a Gaussian smearing of 0.2 eV. Each energy had a search for lower electronic states. rev-vdW-DF2's also tested for a magnet, and the other methods have spin only where it found one. Free molecules and solids were relaxed in rev-vdW-DF2 too, in cells and meshes of their own, and each method has one cutoff for them and the slab. Atoms count as bonded within 1.22 times the sum of their covalent radii plus 0.1 Å, and hollows of different stacking aren't told apart. Wavenumbers are with the slab held still, so by the reduced mass the stretch of a bond to one of its atoms is too low, by up to about half where that atom is much the lighter.", "search": "The learned potential PET-MAD relaxed 40 starts, which were made by docking it at random sites. It then tried 16 changes to the lowest. Another learned potential relaxed 48 more starts. DFT relaxed 4 of the proposed structures.", "known_errors": ["Against 9 binding energies of H, O and small molecules on Ru, Rh and Ir, derived from measurements, the mean absolute error was 0.33 eV (29% of the mean size) in rev-vdW-DF2, 0.49 (43%) in r²SCAN+rVV10, 0.33 (29%) in optB88-vdW and 0.29 (25%) in RPBE. In rev-vdW-DF2, all of them were too strong. RPBE's error is mostly that of NH₃ and two alkanes, which it binds too weakly or not at all. In rev-vdW-DF2, 7 differences between them of over 0.2 eV (0.61 on average) were 25% off, and 100% had the right sign. So rev-vdW-DF2 missed our pass mark (0.2 eV and 25%, with differences under 50% off and 85% right in sign). Trends between faces are barely tested. No measured case had a halogen, a precursor or a large ligand, or was on Mo or a compound.", "No measured case had B, Si, P, a bare cluster or a C–C scission, and the error in an energy of formation grows with each atom.", "A random 75 early fragments were searched again, about three times as hard and from another seed. In rev-vdW-DF2 that found a state over 0.1 eV lower (3% of a mean formation energy) in 6 of them, by at most 0.8 eV. The larger ones among them had had about 50 to 65 starts on PET-MAD, where later ones have 112."], "first_starts_that_became_something_else_on_PET-MAD": {"2 B*": 21}, "formation_energy_eV": {"reaction": "2 BH3(g) → B2* + 3 H2(g)", "rev-vdW-DF2": -3.11, "r²SCAN+rVV10": -3.32, "optB88-vdW": -2.74, "RPBE": -2.55, "range": "0.77 eV, 26% of their mean size (0.58 eV without RPBE)", "signs": "agree"}, "formation_energy_per_atom_eV": {"rev-vdW-DF2": -1.55, "r²SCAN+rVV10": -1.66, "optB88-vdW": -1.37, "RPBE": -1.28}, "in_rev-vdW-DF2": {"bonded": "B to 3 Rh; B to 4 Rh", "bonds_to_the_slab_Å": {"B1–Rh(s)": [2.02, 2.03, 2.08], "B2–Rh(s)": [2.13, 2.14, 2.16, 2.21]}, "own_bonds_Å": {"B1–B2": 1.84}, "bader_charge_e": 0.26, "bader_charges_e": {"B1": 0.14, "B2": 0.12}, "work_function_eV": {"clean": 5.15, "with_it": 5.25}, "d_band_centre_of_the_bonded_atoms_when_clean_eV": -1.78, "largest_move_of_a_slab_atom_Å": 0.15, "wavenumbers_cm-1": "298 365 387 414 527 578", "poses_and_their_eV_above_it_on_the_structures_mesh": [["B to 3 Rh; B to 4 Rh", 0.0], ["B to 3 Rh; B to 5 Rh", 0.14], ["B to 3 Rh; B to 4 Rh", 0.16], ["B to 3 Rh; B to 5 Rh", 0.21]], "structure_Å": "B1 0.00 0.00 0.27; B2 0.03 -1.83 0.13; Rh(s) -0.73 -0.68 -1.50; Rh(s) -0.37 1.86 -0.58; Rh(s) 1.82 0.15 -0.60; Rh(s) 1.44 -2.38 -1.36; Rh(s) -2.07 -2.36 0.06; Rh(s) 0.01 -4.04 0.05"}, "run_times": ["a search for a fragment's poses with the learned potential PET-MAD (74 atoms): 257 s on 16 vCPUs (AMD EPYC).", "relaxations with a learned potential, and not DFT (74 atoms): 3 s on one shared H100.", "rev-vdW-DF2 relaxation of a slab, 5 runs (72 to 74 atoms): 34 to 136 s each on 16 vCPUs (AMD EPYC).", "rev-vdW-DF2 single point on a slab, with a search for lower electronic states, 3 runs (72 to 74 atoms): 15 to 1,247 s each on 16 vCPUs (AMD EPYC, Intel Xeon).", "r²SCAN+rVV10 single point on a slab, with a search for lower electronic states, 2 runs (72 to 74 atoms): 139 to 217 s each on 16 vCPUs (AMD EPYC, Intel Xeon).", "optB88-vdW single point on a slab, with a search for lower electronic states, 2 runs (72 to 74 atoms): 33 to 45 s each on 16 vCPUs (AMD EPYC).", "RPBE single point on a slab, with a search for lower electronic states, 2 runs (72 to 74 atoms): 38 to 48 s each on 16 vCPUs (AMD EPYC).", "rev-vdW-DF2 force constants of an adsorbate by finite differences in the DFT code (74 atoms): 283 s on 16 vCPUs (Intel Xeon)."]}